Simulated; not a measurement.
{"formula": "NTe2O7", "space_group": "Pnma", "property": "electric field gradients and quadrupole couplings", "method": {"name": "r²SCAN+rVV10", "program": "dft", "known_error": "In our tests on 74 crystals, none a known magnet or with a U, 83 quadrupole couplings lay typically 10% from the measured ones, but small ones can be far off, and in four salts with nearly degenerate d orbitals Fe's Mössbauer splittings were mostly 1.6 to 3 times too large."}, "notes": ["The gradients are for atoms at rest. Vzz is the tensor's principal value of largest size. A coupling is the size of eQVzz/h, for the isotope's tabulated quadrupole moment Q (Stone, IAEA, INDC(NDS)-0833, 2021). A site's number counts its element's sites in the structure's order.", "Spin–orbit coupling is left out, which can move the gradients at and beside Te. In our tests it moved some heavy elements' by next to nothing, and Bi's in Bi₂Se₃ by over half.", "At Te, O1, O2, O3, O4 and O5, a coarser mesh of k-points may change the gradient by up to a quarter, or by 0.04 × 10²¹ V/m² where it is small.", "The gradients are those of the magnetic state, whose order, uneven filling of the orbitals or slight distortion can give a site a gradient or an asymmetry that the structure's symmetry forbids. Where it makes a site's atoms differ, the largest is given. An NQR line leaves out the hyperfine field of that order, which would split it.", "The remaining notes are on the crystal's structure and ground state.", "Without a U, r²SCAN+rVV10 can turn an insulating oxide or halide with moments into a metal.", "r²SCAN+rVV10 can give a metal moments that are too large, or that the real one lacks, and can choose the wrong order."], "caution": "Some of these results are doubtful; see the notes after them.", "structure": {"cell": {"a": 15.176, "b": 8.7, "c": 4.366}, "sites": [["N", "4c", 0.0584, 0.25, 0.2206], ["Te", "8d", 0.1698, 0.5732, -0.0591], ["O", "4c", 0.1027, 0.25, -0.0234], ["O", "4c", 0.2572, 0.25, 0.3405], ["O", "4c", 0.4031, 0.25, 0.5935], ["O", "8d", 0.0373, 0.1256, 0.3353], ["O", "8d", 0.212, 0.5424, 0.346]], "relaxed_in": "r²SCAN+rVV10", "starting_structure": "a calculated one from the Materials Project"}, "values": {"sites": {"N": {"Vzz_1e21_V_per_m2": 0.57, "asymmetry": 0.68, "Vzz_axis": "towards a neighbouring O", "isotope": "14N", "quadrupole_coupling_size_MHz": 0.281, "highest_NQR_line_MHz": 0.259}, "Te": {"Vzz_1e21_V_per_m2": -42.3, "asymmetry": 0.25}, "O1": {"Vzz_1e21_V_per_m2": 17.8, "asymmetry": 0.07, "isotope": "17O", "quadrupole_coupling_size_MHz": 11.0, "highest_NQR_line_MHz": 3.3}, "O2": {"Vzz_1e21_V_per_m2": 11.8, "asymmetry": 0.77, "isotope": "17O", "quadrupole_coupling_size_MHz": 7.33, "highest_NQR_line_MHz": 2.01}, "O3": {"Vzz_1e21_V_per_m2": 10.6, "asymmetry": 0.61, "isotope": "17O", "quadrupole_coupling_size_MHz": 6.58, "highest_NQR_line_MHz": 1.86}, "O4": {"Vzz_1e21_V_per_m2": 18.6, "asymmetry": 0.53, "isotope": "17O", "quadrupole_coupling_size_MHz": 11.5, "highest_NQR_line_MHz": 3.29}, "O5": {"Vzz_1e21_V_per_m2": 11.4, "asymmetry": 0.82, "isotope": "17O", "quadrupole_coupling_size_MHz": 7.03, "highest_NQR_line_MHz": 1.92}}}, "ground_state": {"method": "r²SCAN+rVV10", "program": "dft", "energy_above_hull_meV_per_atom": 185, "magnetic_order": "ferromagnetic", "kind_of_order_is_decided_in_this_method": false}, "notes_on_the_results": {"notes": ["By Löwdin's projections, N's p orbital along the axis of Vzz holds 0.97 electrons, and the two across it 1.06 each on average. These counts move charge from anions to cations, so they compare only between sites with like neighbours, and to about 0.03 electron. In our tests an imbalance of under 0.2 electron followed the gradient poorly.", "Where the asymmetry is near 1, Vzz's sign and axis say little.", "The remaining notes are on the crystal's structure and ground state.", "The crystal's relaxation moved far from the starting structure.", "The magnetic order is undecided, since the lowest states are too close to rank with confidence."]}, "run_times": {"this_property": ["r²SCAN+rVV10 single point with electric field gradients, 2 runs (40 atoms, spin-polarised): 2.1 min (84 k-points) and 2.5 min (180 k-points) on 16 vCPUs (Intel Xeon).", "r²SCAN+rVV10 single point (40 atoms, 180 k-points, spin-polarised): 4.0 min on 16 vCPUs (Intel Xeon).", "Together these used 2.3 vCPU-hours."]}}